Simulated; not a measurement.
{"formula": "Cu2Al2Te3S", "space_group": "C2", "property": "second-order optical susceptibility", "method": {"name": "r²SCAN perturbation theory to third order, for the electrons at low frequency with the ions held, on the structure from r²SCAN+rVV10", "program": "The DFT code for the response for the crystal's structure, with our own scripts for the figures over directions", "known_error": "In our tests on CdTe, ZnGeP₂, GaAs and ZnO, whose gaps in r²SCAN are under 1.5 eV, the largest entries were 1.2, 1.2, 1.35 and 3.2 times those measured with infrared light (ZnO's by Zu et al., arXiv:2304.14532), and a smaller entry was far rougher."}, "notes": ["The response has local fields but no excitons, and keeps r²SCAN's own gap, which is about 1.5 eV on its k-mesh, though a mesh can miss the band edges.", "d is half of χ⁽²⁾, in Voigt's notation with x along a, y along b and z normal to both. Symmetry, and Kleinman's at low frequency, gives the entries that aren't listed, and all change sign in the inverted crystal.", "A powder's d is Kurtz and Perry's root mean square over orientations, which ignores phase matching. The largest d is a size, without its sign.", "Copper's filled 3d levels lie too high in r²SCAN, which often makes the gap far too narrow, so the electrons' response may be several times too large.", "The values leave out spin–orbit coupling.", "The remaining notes are on the crystal's structure and ground state.", "r²SCAN+rVV10 puts Cu's and Ag's filled d levels too high, so such a compound's gap is typically 0.6 to 1.1 eV too narrow, and can close."], "values": {"powder_d_pm_per_V": 17.9, "largest_d_with_pump_and_harmonic_polarised_alike_pm_per_V": 29.9, "light_polarised_for_that_d": "at θ = 48° from z and φ = 59° from x", "d_pm_per_V": {"d14": 16.5, "d23": 13.9, "d22": 12.5, "d16": -5.0}, "refractive_indices_for_light_polarised": {"along b": 2.84, "at θ = 75° from z and φ = 0° from x": 2.846, "at θ = 15° from z and φ = 180° from x": 2.856}, "miller_ratio_pm_per_V": 0.05}, "structure": {"cell": {"a": 12.879, "b": 5.823, "c": 5.836, "beta": 116.21}, "sites": [["Cu", "4c", 0.1137, 0, 0.8369], ["Al", "4c", 0.1178, 0.4522, 0.387], ["Te", "2a", 0, 0.7277, 0], ["Te", "4c", 0.2496, 0.7212, 0.7611], ["S", "2b", 0, 0.229, 0.5]], "relaxed_in": "r²SCAN+rVV10", "starting_structure": "a calculated one from the Open Quantum Materials Database"}, "ground_state": {"method": "r²SCAN+rVV10", "program": "dft", "energy_above_hull_meV_per_atom": 33, "magnetic_order": "none"}, "notes_on_the_results": {"notes": ["Miller's ratio is the powder's d over the cube of the mean linear susceptibility. The run bounds its own numerical error at 0.08 pm/V in an entry of d, which leaves out the errors of the cutoff and the PAW data.", "The structure was relaxed with older ones."]}, "run_times": {"this_property": ["r²SCAN DFPT Raman tensors and χ⁽²⁾ with their ground state (8 atoms, 4×4×4 k-mesh, further k-points of its own for the field's response): 21 min on 16 vCPUs (Intel Xeon)."]}}